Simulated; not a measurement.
{"formula": "Mg4Zn3Sn", "space_group": "P4/mmm", "property": "electric field gradients and quadrupole couplings", "method": {"name": "r²SCAN", "program": "dft", "known_error": "In our tests on 74 crystals, 83 quadrupole couplings of various elements lay typically 10% from the measured ones, and within 25% four times in five, though small ones can be far off."}, "notes": ["Spin–orbit coupling is left out, which can move the gradients at and beside Sn. In our tests it moved some heavy elements' by next to nothing, and Bi's in Bi₂Se₃ by over half."], "caution": "Some of these results are doubtful; see the notes after them.", "structure": {"cell": {"a": 4.364, "c": 7.933}, "sites": [["Mg", "4i", 0, 0.5, 0.2299], ["Zn", "1a", 0, 0, 0], ["Zn", "1b", 0, 0, 0.5], ["Zn", "1c", 0.5, 0.5, 0], ["Sn", "1d", 0.5, 0.5, 0.5]], "relaxed_in": "r²SCAN", "starting_structure": "a calculated one from the Alexandria database"}, "values": {"sites": null}, "ground_state": {"method": "r²SCAN", "program": "dft", "energy_above_hull_meV_per_atom": 134, "magnetic_order": "none"}, "notes_on_the_results": {"notes": ["The gradients are for atoms at rest. Vzz is the tensor's principal value of largest size, in 10²¹ V/m², and η its asymmetry. C_Q is the size of eQVzz/h, for ⁶⁷Zn, which has spin 5/2 and Q = +122 mb (Stone, IAEA, INDC(NDS)-0833, 2021). A site's number counts its element's sites in the structure's order. None is given as a value, since a gradient at Zn didn't settle.", "At Zn1, Vzz = −0.22 along c and η = 0, so ⁶⁷Zn has C_Q = 0.643 MHz and its highest NQR line at 0.193 MHz.", "The gradient at Zn2 didn't settle, since its Vzz of about −0.18 changes by 0.09 on a coarser mesh of k-points.", "At Zn3, Vzz = +0.28 along c and η = 0, so ⁶⁷Zn has C_Q = 0.834 MHz and its highest NQR line at 0.250 MHz. A coarser mesh of k-points changes it by 11%.", "Vzz at other sites: Mg +0.34, Sn −1.58.", "At another element's site that isn't called unsure, a coarser mesh of k-points may change the gradient by up to a quarter, or by 0.04 × 10²¹ V/m² where it is small."]}, "run_times": {"this_property": ["r²SCAN single point with electric field gradients (8 atoms, 2,700 k-points): 13 s on 16 vCPUs (AMD EPYC).", "r²SCAN single point with electric field gradients (8 atoms, 1,210 k-points): 22 s on 4 vCPUs (AMD EPYC).", "Together these used 4.9 vCPU-minutes."]}}